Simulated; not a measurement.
{"formula": "LaCu2Au4", "space_group": "I4/mmm", "property": "optical response and colour of a metal", "method": {"name": "r²SCAN", "program": "dft", "known_error": "In our tests on 21 metals, its reflectance near 633 nm missed the measured one by 4 percentage points in the median, but by 19 to 28 in copper, TiN and AuAl₂, and in an earlier test by 38 in VN."}, "notes": ["The spectrum is that of independent particles, without local fields or spin–orbit coupling. The free electrons' damping isn't calculated, but taken as 0.1 eV. The transitions between bands are smeared by 0.1 eV, and their lifetimes, which would smooth peaks and dips, are left out.", "A reflectance is a flat surface's at normal incidence, and the colour is that of its mirror reflection in daylight. They and ε are means over polarisations. The film is free-standing and has that mean ε, and the sunlight is AM1.5G. The sphere is far smaller than the wavelength, and a value for a range is a mean over photon energy.", "r²SCAN puts the filled d bands of Cu and Au too high, so any transitions from them begin too low, in a true metal by some tenths of an eV. r²SCAN misplaces the f levels of La, so the transitions from or to them are unreliable.", "The lowest plasmon is taken as the first energy at which ε₁ rises through zero with an ε₂ under 2, or under 5 if that zero is sharp. The strongest peak of energy loss can lie far higher. Over 8 eV ε₁ often grazes zero, so the plasmon can be many eV wide, and another zero could have counted. Its energy hasn't been tested against measurement."], "structure": {"cell": {"a": 7.032, "c": 5.242}, "sites": [["La", "2a", 0, 0, 0], ["Cu", "4d", 0, 0.5, 0.25], ["Au", "8h", 0.301, 0.301, 0]], "relaxed_in": "r²SCAN", "starting_structure": "a calculated one from the Alexandria database"}, "values": {"unscreened_plasma_energy_of_free_electrons_eV": 4.51, "least_unscreened_plasma_energy_over_polarisations_eV": 4.39, "polarisation_of_plasmon_and_onset": "none, as they are those of the mean ε", "lowest_plasmon_eV": 10.68, "interband_onset_eV": null, "reflectance_percent": {"450 nm": 51, "550 nm": 56, "633 nm": 63, "650 nm": 64}, "permittivity_at_633_nm": {"ε1": -8.4, "ε2": 14}, "interband_ε2": {"0.5 eV": 87, "0.75 eV": 44, "1 eV": 34, "1.25 eV": 35, "1.5 eV": 24, "2 eV": 13, "3 eV": 9.3, "5 eV": 7.2}, "plasmonic_quality_−ε1/ε2_at_633_nm": 0.6, "colour_CIELAB": {"L*": 80, "a*": 3, "b*": 5, "C*": 6}, "sunlight_absorbed_by_an_opaque_piece_percent": 36, "daylight_through_a_10_nm_film_percent": 32, "width_of_hyperbolic_range_eV": 0.0, "absorption_of_a_small_sphere_in_water_um2_per_um3": {"400 to 700 nm": 22, "700 to 1350 nm": 4.6}, "mean_interband_ε2_from_800_to_2500_nm": 40}, "ground_state": {"method": "r²SCAN", "program": "dft", "energy_above_hull_meV_per_atom": 73, "magnetic_order": "none"}, "notes_on_the_results": {"notes": ["The free electrons' plasma energy is 4.51 eV (4.6 across c and 4.4 along c). The mean ε₁ first rises through zero at 3.53 eV, but with an ε₂ of 7.4 that is too damped to count as a plasmon. The lowest zero that is sharp, or has little loss, is the plasmon at 10.68 eV. By axis, the lowest plasmons are: none under 8 eV (a zero at 3.30 eV is too damped) across c and 7.87 eV (a zero at 3.78 eV is too damped) along c.", "The mean ε₂ of the transitions between bands is already over 1 at 0.3 eV, the lowest energy that is looked at, so no onset is given. A clear window, in which it stays under 1 just above the plasmon, is looked for only where the plasmon lies under 5 eV.", "The absorption of a small sphere of it in water has no strong, clear peak between 0.5 and 5 eV, but rises to 67 μm² per μm³ by 5 eV. The sphere's plasmon needs ε₁ near −3.5 and a small ε₂.", "From 3.31 eV to 3.78 eV, ε₁ is negative for one polarisation and positive for another, and that is the widest of several such stretches. But to count as hyperbolic it has to be larger in size than ε₂ in both, and no such range is 0.05 eV wide. Within that stretch it comes nearest at 3.48 eV, where ε is 1.3 + 8.1i across c and −3.1 + 5.6i along c."]}, "run_times": {"this_property": ["r²SCAN single point with independent-particle optics (7 atoms, 500 k-points, 250-point k-mesh for the optics, 116 bands, k·p interpolation between the k-points): 68 s on 4 vCPUs (AMD EPYC)."]}}